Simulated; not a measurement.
{"formula": "BaNi3V2O8(OH)2", "space_group": "R-3m", "property": "relaxed structure and formation energy", "method": {"name": "r²SCAN+U (U = 2.4 eV on Ni and 1 eV on V)", "program": "dft", "known_error": "On oxides and halides with a U in our tests, it missed measured formation enthalpies by 0.03 eV per atom and volumes by 1% on average. Its competing phases and elements may have used any of our builds. Put on one zero, their energies agreed within 0.13 meV per atom in nine of ten, but about one magnetic run in fifty ended in another state."}, "notes": ["A learned potential took the relaxation's first steps, and DFT finished it. No distortion of lower symmetry was looked for, except any that an order of spins or orbitals brings, so the crystal may be unstable against one.", "The hull is built from a list of measured and predicted phases of these elements, in the same method. Most of those were relaxed by a learned potential and then loosely by DFT, which in a few left the potential's cell as it was.", "The energies of the metals with a U, and of O₂, F₂ and Cl₂, each have a shift that is fitted to measured formation enthalpies.", "A label such as O1 counts that element's sites, in the structure's order.", "The formation energy is relative to bcc Ba, Ni's fitted energy, V's fitted energy, O₂'s fitted energy and H₂ molecules.", "Its gap is called direct or indirect in the zone of the magnetic cell, which is twice as large as the crystal's primitive cell and folds its bands.", "In our tests on oxides of divalent Mn or Ni, the gap in r²SCAN with a U was mostly too narrow, by up to 1.8 eV.", "r²SCAN+U can choose the wrong magnetic order, or give one to a crystal that really has none."], "values": {"formation_energy_eV_per_atom": -2.013, "energy_above_hull_meV_per_atom": 0, "band_gap_eV": 2.73, "gap_is_direct": false, "least_direct_gap_eV": 2.75, "density_g_per_cm3": 4.6, "volume_Å3_per_atom": 11.59, "magnetic_order": "antiferromagnetic", "kind_of_order_is_decided_in_this_method": true, "net_moment_μB_per_formula_unit": 0.0, "dimensions_of_bonding": 3, "is_polar": false, "nearest_neighbours_Å": {"O–H": 0.98, "V–O": 1.66, "Ni–O": 1.95, "Ba–O": 2.84}, "neighbours": {"Ba": "12 O (6 at 2.84 and 6 at 3.39 Å)", "Ni": "6 O (2 at 1.95 and 4 at 2.12 Å) [NiO₆ octahedron]", "V": "4 O (1 at 1.66 and 3 at 1.74 Å) [VO₄ tetrahedron]", "O1": "1 H at 0.98 Å and 3 Ni at 1.95 Å", "O2": "1 H at 1.61 Å (bonded to another atom), 1 V at 1.66 Å and 3 Ba at 3.39 Å", "O3": "1 V at 1.74 Å, 2 Ni at 2.12 Å and 1 Ba at 2.84 Å", "H": "1 O at 0.98 Å, facing 1 O at 1.61 Å (O–H···O 180°)"}, "shortest_distances_of_other_pairs_Å": {"Ni–Ni": 2.93, "Ni–V": 3.43, "V–V": 3.55, "Ba–V": 3.8, "Ba–Ni": 3.89}, "lowest_mixture_of_other_formulas": [{"formula": "Ni5V2O8(OH)4", "space_group": "C2/m", "share_of_atoms": 0.639, "formation_energy_eV_per_atom": -1.607, "structure_is_by_analogy": true}, {"formula": "Ba3V2O8", "space_group": "R-3m", "share_of_atoms": 0.181, "formation_energy_eV_per_atom": -3.077, "structure_is_from": "the Materials Project"}, {"formula": "BaNi2V2O8", "space_group": "R-3", "share_of_atoms": 0.181, "formation_energy_eV_per_atom": -2.306, "structure_is_from": "the Materials Project"}], "energy_above_that_mixture_meV_per_atom": -14}, "measured": ["Measured on BaV2Ni3H2O10 (C2/m): volume 11.60 Å³/atom (293 K, diffraction)."], "structure": {"cell": {"a": 5.868, "c": 20.981}, "sites": [["Ba", "3a", 0, 0, 0], ["Ni", "9d", 0.5, 0, 0.5], ["V", "6c", 0, 0, 0.4153], ["O", "6c", 0, 0, 0.2123], ["O", "6c", 0, 0, 0.336], ["O", "18h", 0.1632, 0.8368, 0.5593], ["H", "6c", 0, 0, 0.2592]], "relaxed_in": "r²SCAN+U (U = 2.4 eV on Ni and 1 eV on V)", "before_relaxation": {"source": "a calculated one from the Materials Project", "space_group": "C2/m", "cell": {"a": 10.348, "b": 5.943, "c": 7.838, "beta": 116.13}, "sites": [["Ba", "2a", 0, 0, 0], ["Ni", "2c", 0, 0, 0.5], ["Ni", "4f", 0.25, 0.25, 0.5], ["V", "4i", 0.4172, 0, 0.245], ["O", "4i", 0.2126, 0, 0.6347], ["O", "4i", 0.276, 0, 0.315], ["O", "4i", 0.3451, 0, 0.004], ["O", "8j", 0.0237, 0.2535, 0.3241], ["H", "4i", 0.2658, 0, 0.7767]]}}, "notes_on_the_results": {"notes": ["The crystal's relaxation began in space group C2/m with 18 atoms in the primitive cell, and ended within 0.03 Å of the higher symmetry of space group R-3m.", "Through its 12 O, Ba shares edges with 6 Ba, 6 Ni and 6 V. Through its 6 O, Ni shares edges with 2 Ba and 4 Ni, and corners with 4 V. Through its 4 O, V shares edges with 3 Ba, and corners with 6 Ni.", "No other structure of this formula was found to lie lower.", "Occupations of the d shells' natural orbitals, out of 1 for each spin, with U = 2.4 eV on Ni and 1 eV on V: Ni, majority 1.00 × 3, 0.99 × 2 and minority 1.00 × 2, 0.99, 0.16, 0.12; V, majority 0.36, 0.35 × 2, 0.30, 0.29 and minority 0.36, 0.35, 0.34, 0.29, 0.27."]}, "run_times": {"relaxation_and_ground_state": ["r²SCAN+U single point, 4 runs (18 atoms, 48 k-points): from 10 s (light settings) to 21 s (spin-polarised) on 4 vCPUs (AMD EPYC), summing to 61 s.", "r²SCAN+U single point, 5 runs (spin-polarised): from 10 s (18 atoms, 48 k-points, light settings) to 53 s (36 atoms, 96 k-points) on 16 vCPUs (AMD EPYC), summing to 1.9 min.", "r²SCAN+U relaxation, 5 runs (spin-polarised): from 15 s (18 atoms, 48 k-points, 7 steps) to 39 s (36 atoms, 24 k-points, 6 steps) on 16 vCPUs (AMD EPYC), summing to 2.2 min.", "r²SCAN+U single point with band energies, 3 runs (36 atoms, 96 k-points, spin-polarised): from 54 s (bands at 10 k-points) to 2.5 min (bands at 65 k-points) on 16 vCPUs (AMD EPYC), summing to 4.9 min.", "Together these used 2.5 vCPU-hours."]}}